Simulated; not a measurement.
{"formula": "RbCdScS3", "space_group": "P2_1/m", "property": "Bader charges", "method": {"name": "r²SCAN+rVV10, with Bader's analysis of the density", "program": "our DFT code", "known_error": "In our tests on over 100 crystals, our DFT code's and VASP's mean charges of an element differed by 0.01 e in the median, and by about 0.3 e at most, in perchlorates, where our DFT code's match a calculation with all the electrons."}, "notes": ["Sites are numbered by element in the order of the structure's list, and are given only where an element's atoms differ by 0.05 e or more.", "A Bader charge is not an oxidation state: in a salt it's usually smaller, and in an alloy it also counts how the atoms share the space.", "Our own script averages the atoms' charges, and gives any maximum of the density on a bond between two like atoms of a non-metal or metalloid to those atoms.", "The remaining notes are on the crystal's structure and ground state.", "The gap in r²SCAN+rVV10 is typically 20 to 30% too narrow, by our tests."], "structure": {"cell": {"a": 8.489, "b": 3.941, "c": 9.779, "beta": 109.79}, "sites": [["Rb", "2e", 0.23, 0.25, 0.2493], ["Cd", "2e", 0.0862, 0.25, 0.6182], ["Sc", "2e", 0.6677, 0.25, 0.123], ["S", "2e", 0.124, 0.25, 0.8783], ["S", "2e", 0.5238, 0.25, 0.8562], ["S", "2e", 0.7665, 0.25, 0.446]], "relaxed_in": "r²SCAN+rVV10", "starting_structure": "a calculated one from the Alexandria database"}, "values": {"mean_charges_e": {"Rb": 0.83, "Cd": 0.78, "Sc": 1.87, "S": -1.16}, "charges_of_unlike_sites_e": {"S1": -1.18, "S2": -1.28, "S3": -1.02}, "mean_basin_volumes_Å3": {"Rb": 27.8, "Cd": 18.0, "Sc": 10.5, "S": 31.5}}, "ground_state": {"method": "r²SCAN+rVV10", "program": "our DFT code", "energy_above_hull_meV_per_atom": 72, "magnetic_order": "none"}, "run_times": {"this_property": ["Our DFT code, r²SCAN+rVV10 single point with Bader charges (12 atoms, 120 k-points): 10 s on 16 vCPUs (Intel Xeon)."]}}